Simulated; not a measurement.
{"formula": "C4H12F3FeN2O4S", "space_group": "P-1", "property": "refractive index and optical absorption", "method": {"name": "r²SCAN+rVV10 by independent particles, moved to HSE06's gap, without excitons, local fields, phonons or spin–orbit coupling", "program": "dft", "known_error": "We have no test on magnets, and in our tests on 54 other crystals with direct gaps over 1.2 eV, it missed the refractive index measured below the gap by 3% on average."}, "notes": ["In a magnet one shift for all transitions is crude, and those within an ion's own shell, which colour many such crystals, are missing. Local fields would lower the index and the absorption most for light polarised perpendicular to its chains.", "The onsets share the error of HSE06's gap. In our tests on 44 magnetic insulators of 3d metals, HSE06 missed the measured gap, mostly an edge of absorption, by 0.7 eV on average, and was usually too wide.", "Coordinates of k are in the reciprocal axes of the conventional cell.", "The remaining notes are on the crystal's structure and ground state.", "Without a U, the gap in r²SCAN+rVV10 of a compound with moments on an open d shell can be several times too narrow.", "r²SCAN+rVV10 can choose the wrong magnetic order, or give one to a crystal that really has none."], "values": {"refractive_index_at_long_wavelengths": 1.6, "electronic_permittivity": 2.56, "refractive_index_at_589_nm": 1.62, "refractive_index_at_589_nm_by_polarisation": {"at 52° from c": 1.6, "at 18° from a": 1.61, "another way at 52° from c": 1.64}, "birefringence_at_long_wavelengths": 0.026, "birefringence_at_589_nm": 0.033, "abbe_number": 45, "onset_of_direct_absorption_at_1_per_μm_eV": 4.2, "onset_above_band_gap_eV": 0.21, "onset_of_direct_absorption_at_10_per_μm_eV": 4.59, "direct_absorption_at_589_nm_per_μm": 0, "efficiency_of_an_ideal_solar_cell_0.5_μm_thick_by_direct_absorption_percent": 0.0}, "structure": {"cell": {"a": 7.308, "b": 8.35, "c": 8.479, "alpha": 70.79, "beta": 73.2, "gamma": 69.27}, "sites": [["N", "2i", 0.0776, 0.1496, 0.4329], ["N", "2i", 0.3009, 0.5149, 0.9928], ["H", "2i", 0.0882, 0.1761, 0.3033], ["H", "2i", 0.137, 0.8452, 0.3425], ["H", "2i", 0.1319, 0.2374, 0.4556], ["H", "2i", 0.1581, 0.5939, 0.9824], ["H", "2i", 0.2217, 0.6977, 0.5288], ["H", "2i", 0.2103, 0.9527, 0.6265], ["H", "2i", 0.2484, 0.4578, 0.2593], ["H", "2i", 0.3074, 0.3871, 1.0011], ["H", "2i", 0.3178, 0.6542, 0.1499], ["H", "2i", 0.3589, 0.9606, 0.4167], ["H", "2i", 0.402, 0.5732, 0.7281], ["H", "2i", 0.4102, 0.7243, 0.8311], ["Fe", "1a", 0, 0, 0], ["Fe", "1d", 0.5, 0, 0], ["C", "2i", 0.1339, 0.8309, 0.4754], ["C", "2i", 0.2103, 0.968, 0.4942], ["C", "2i", 0.3476, 0.5168, 0.1518], ["C", "2i", 0.4386, 0.5854, 0.8382], ["O", "2i", 0.0916, 0.1658, 0.7845], ["O", "2i", 0.1095, 0.4509, 0.7845], ["O", "2i", 0.2747, 0.3258, 0.5397], ["O", "2i", 0.4054, 0.1983, 0.7985], ["S", "2i", 0.2187, 0.2907, 0.7256], ["F", "2i", 0.0461, 0.8323, 0.876], ["F", "2i", 0.2726, 0.9109, 0.0417], ["F", "2i", 0.3543, 0.1572, 0.14]], "relaxed_in": "r²SCAN+rVV10", "starting_structure": "a measured one from the Crystallography Open Database"}, "ground_state": {"method": "r²SCAN+rVV10", "program": "dft", "energy_above_hull_meV_per_atom": 128, "magnetic_order": "ferrimagnetic"}, "notes_on_the_results": {"notes": ["Every transition is moved up by 1.93 eV, which makes the least direct gap 3.99 eV, as in HSE06. That is also its band gap.", "The transition across r²SCAN+rVV10's least direct gap, at a point near k = (0.5, 0.33, 0.21), is forbidden or nearly so: its Kane energy 2|p|²/m is under 0.01 eV. No transition at that point up to 3.0 eV higher has a mean Kane energy of 1 eV.", "Some polarisation reaches 1 per μm at 3.99 eV, and at 4.91 eV all of them do, a spread of 0.92 eV. The first polarisation lies at 39° from c and the last at 38° from b, 77° apart. In between, the strongest absorption falls back to 0.00 per μm, at 4.12 eV.", "Up to 11 eV, the mean ε₂, smoothed, has peaks of 1.1 at 4.7 eV, 1.1 at 6.2 eV, 0.61 at 8.5 eV and 0.57 at 9.2 eV.", "The remaining notes are on the crystal's structure and ground state.", "Its opposed Fe moments are equal, as in an antiferromagnet, and it counts as ferrimagnetic only because no symmetry relates their sites."]}, "run_times": {"this_property": ["HSE06 single point with band energies (54 atoms, 3×3×3 k-mesh, bands at 9 k-points, spin-polarised): 1.8 min on 32 vCPUs (AMD EPYC).", "r²SCAN+rVV10 single point with independent-particle optics, 2 runs (54 atoms, 100 k-points, spin-polarised): 2.2 min (1 k-point for the optics, 78 empty bands) and 21 min (128 empty bands) on 16 vCPUs (AMD EPYC).", "Together these used 7.0 vCPU-hours."]}}